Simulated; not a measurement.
{"formula": "Ba2Ga(OH)7", "space_group": "C2/c", "property": "spin–orbit splittings at the band edges", "method": {"name": "r²SCAN with spin–orbit coupling", "program": "dft", "known_error": "In our tests on 11 semiconductors with no atom heavier than tellurium, r²SCAN's split-off energies were typically 5% under the measured ones (in Carrier and Wei, arXiv:cond-mat/0403409), while its gaps are usually too narrow, and its spin splittings have had only one test against measurement (Sakano et al., arXiv:1205.3005)."}, "notes": ["The bands, and so the gap, were made self-consistent with spin–orbit coupling, with no atom moved.", "The crystal has an inversion, which with time reversal keeps every level twofold, so no band's spins are split.", "The remaining notes are on the crystal's structure and ground state.", "The gap in r²SCAN is typically 20 to 30% too narrow, by our tests."], "structure": {"cell": {"a": 11.696, "b": 6.213, "c": 10.36, "beta": 99.69}, "sites": [["Ba", "8f", 0.1222, 0.1939, 0.6341], ["Ga", "4c", 0.25, 0.25, 0], ["O", "4e", 0, 0.4893, 0.25], ["O", "8f", 0.1084, 0.0744, 0.9042], ["O", "8f", 0.1739, 0.4772, 0.4609], ["O", "8f", 0.1917, 0.2235, 0.1718], ["H", "4e", 0, 0.3344, 0.25], ["H", "8f", 0.1112, 0.5071, 0.8851], ["H", "8f", 0.1323, 0.3299, 0.1767], ["H", "8f", 0.1411, 0.0511, 0.3691]], "relaxed_in": "r²SCAN", "starting_structure": "a guess, made by putting other elements into another crystal's structure, and relaxing or resizing it with learned potentials"}, "values": {"r²SCAN_gap_without_the_coupling_eV": 4.74, "r²SCAN_gap_with_the_coupling_eV": 4.74, "valence_top_at": "Γ", "conduction_bottom_at": "Γ", "valence_spin_splitting_meV": 0, "valence_spin_splitting_coefficient_α_eV_Å": 0, "conduction_spin_splitting_meV": 0, "conduction_spin_splitting_coefficient_α_eV_Å": 0}, "ground_state": {"method": "r²SCAN", "program": "dft", "energy_above_hull_meV_per_atom": 0, "magnetic_order": "none"}, "notes_on_the_results": {"notes": ["Without the coupling, neither edge is a threefold level that lies clear of the other bands, so no split-off energy is given."]}, "run_times": {"this_property": ["r²SCAN+SOC single point with band energies (34 atoms, 24 k-points, with a search for the band edges over many further k-points): 17 s on 16 vCPUs (AMD EPYC)."]}}